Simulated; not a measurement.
{"step": "SiF2CH3* → CH3* + SiF2*", "face": "PtSi(011)", "about": "Part of a network of reactions for the thermal atomic layer deposition of PtSi on itself. The slab was cut from the crystal at rev-vdW-DF2's lattice (a = 5.657, b = 3.626, c = 5.967 Å), and is 8.2 Å thick, with its lowest 50% of atoms held and Si outermost. In rev-vdW-DF2 it had the lowest surface energy of 37 endings of 9 low-index faces that aren't polar, each in its smallest cell, at chemical potentials midway between those of the film's equilibria with its two neighbouring solids. In rev-vdW-DF2's tests of this slab with Cl, CO and an adatom, a finer k-mesh than the energies' moved an energy of adsorption by up to 0.02 eV (1.4%), and more held layers by 0.11 eV (9.7%), where the percentages are of those energies' mean size.", "method": "Plane-wave PAW DFT in our DFT code. rev-vdW-DF2 made the structures and vibrations, from starts that learned potentials proposed, and r²SCAN+rVV10, optB88-vdW and RPBE are single points on those structures. optB88-vdW is close kin to rev-vdW-DF2, so their agreement shows little, and RPBE has no dispersion, so it binds large fragments too weakly. A star marks what is adsorbed. Each fragment is alone in its cell on a clean face, where a film that grows is crowded and rough. Energies are electronic, with no zero-point energy unless they say so. The slab is Pt48Si48, with its lowest 48 atoms held, in a cell of 1.58 nm² by 25 Å, with a dipole correction. Its k-mesh is 2×2 shifted for structures and 2×2 shifted for energies, which are extrapolated from a Gaussian smearing of 0.2 eV. Each energy had a search for lower electronic states. rev-vdW-DF2's also tested for a magnet, and the other methods have spin only where it found one. Wavenumbers are with the slab held still, so by the reduced mass the stretch of a bond to one of its atoms is too low, by up to about half where that atom is much the lighter. Reactants and products are each at their lowest found, and apart, from runs that aren't among those timed here. Atoms count as bonded within 1.22 times the sum of their covalent radii plus 0.1 Å, and hollows of different stacking aren't told apart.", "search": "The learned potential PET-MAD began 18 scans and 40 guesses with the bonds half made, and refined the lowest, which it also tried at 24 other places. Another learned potential climbed from 32 copies of the lowest tops. DFT tried 4 of the lowest paths, and a lower one may exist. Moves between sites and conformers are taken to be faster than the step. One calculator jumped between all these structures, which is the likely cause of any warning on its trajectory's energy.", "known_errors": ["Against 15 barriers of small molecules on Ru, Rh, Ir and NiAl, derived from measurements (three are those of functionals that match molecular beams, one of them RPBE), the mean absolute error was 0.41 eV (46% of the mean size) in rev-vdW-DF2, 0.50 (55%) in r²SCAN+rVV10, 0.35 (39%) in optB88-vdW and 0.16 (18%) in RPBE. On average rev-vdW-DF2 put the 7 from the gas 0.56 eV (77%) too low, the 5 splittings on the surface 0.29 eV (31%) too low and the 3 recombinations 0.28 eV (22%) too high. In rev-vdW-DF2, 29 differences between them of over 0.2 eV (0.87 on average) were 58% off, and 86% had the right sign. So rev-vdW-DF2 missed our pass mark (0.2 eV and 25%, with differences under 50% off and 85% right in sign). RPBE met it. Trends between faces are barely tested. No measured case had a halogen, a precursor or a large ligand, or was on Mo or a silicide.", "A random 162 steps were searched again on PET-MAD alone, about three times as hard and from another seed. In rev-vdW-DF2 its top was over 0.1 eV lower (about 14% of a typical barrier) in 24, and that much higher in 11. Only 10 of the lower ones were converged saddles that lead to the products, and those were at most 0.5 eV lower.", "As a test of the program alone, VASP made r²SCAN+rVV10 single points on the same structures for 1099 steps of smaller fragments without spin. Its barriers differed from our DFT code's by a mean 0.004 eV (0.6% of their mean size), and by at most 0.03."], "outcome": "The top is a saddle that was converged on DFT's forces, with a negative curvature along its mode. DFT relaxations from its two sides gave the structures before and after it. Those could stop at 0.05 eV/Å, so either may be a shelf and no true minimum.", "top_above_the_reactants_eV": {"rev-vdW-DF2": 1.25, "r²SCAN+rVV10": 1.28, "optB88-vdW": 1.36, "RPBE": 1.49, "range": "0.24 eV, 18% of their mean size (0.11 eV without RPBE)"}, "reaction_energy_eV": {"rev-vdW-DF2": -0.27, "r²SCAN+rVV10": -0.28, "optB88-vdW": -0.22, "RPBE": -0.13, "range": "0.15 eV, 67% of their mean size (0.06 eV without RPBE)", "signs": "agree"}, "rates": {"about": "By transition-state theory, at kT/h over the highest in free energy of the top and the two sides, with no tunnelling, diffusion or count of equivalent paths. Where two fragments meet, a constant is per site, and is to be multiplied by both coverages. The adsorbate's atoms vibrate harmonically on a rigid slab, with imaginary modes and those under 50 cm⁻¹ raised to that, which understates the entropy of what is loosely bound.", "°C": [200, 300, 400], "forward": {"rev-vdW-DF2_zero_point_change_to_the_top_eV": -0.04, "rev-vdW-DF2_prefactor_over_the_top_at_300_°C_per_s": "1.2e+12", "log10_rate_constant_per_s": {"rev-vdW-DF2": [-0.8, 1.4, 3.0], "r²SCAN+rVV10": [-1.1, 1.2, 2.8], "optB88-vdW": [-2.0, 0.5, 2.2], "RPBE": [-3.4, -0.7, 1.3], "range": [2.6, 2.1, 1.7], "range_without_RPBE": [1.2, 0.9, 0.8]}}, "backward": {"rev-vdW-DF2_zero_point_change_to_the_top_eV": -0.03, "rev-vdW-DF2_prefactor_over_the_top_at_300_°C_per_s": "2.7e+12", "log10_rate_constant_per_s": {"rev-vdW-DF2": [-3.6, -0.8, 1.2], "r²SCAN+rVV10": [-3.9, -1.0, 1.0], "optB88-vdW": [-4.2, -1.3, 0.8], "RPBE": [-4.6, -1.6, 0.5], "range": [1.0, 0.8, 0.7], "range_without_RPBE": [0.6, 0.5, 0.4]}}}, "in_rev-vdW-DF2": {"apart": {"SiF2CH3*": "Si to 1 Si", "CH3*": "C to 1 Si", "SiF2*": "Si to 2 Pt and 1 Si"}, "along_the_path": {"before": {"eV_against_the_top_on_the_structures_mesh": -0.77, "parting_C1–Si5_Å": 1.87, "bonded": "Si to 1 Pt"}, "top": {"eV_against_the_top_on_the_structures_mesh": 0.0, "parting_C1–Si5_Å": 2.07, "bonded": "C to 1 Si; Si to 1 Pt and 1 Si"}, "after": {"eV_against_the_top_on_the_structures_mesh": -1.64, "parting_C1–Si5_Å": 4.12, "bonded": "C to 1 Si; Si to 2 Pt and 1 Si"}}, "at_the_top": {"bonds_to_the_slab_Å": {"C1–Si(s)": [2.23], "Si5–Pt(s)": [2.35], "Si5–Si(s)": [2.64]}, "own_bonds_Å": {"C1–H2": 1.11, "C1–H3": 1.1, "C1–H4": 1.11, "C1–Si5": 2.07, "Si5–F6": 1.61, "Si5–F7": 1.61}, "bader_charge_e": 0.1, "bader_charges_e": {"C1": -0.83, "H2": 0.08, "H3": 0.07, "H4": 0.09, "Si5": 2.4, "F6": -0.85, "F7": -0.86}, "work_function_eV": {"clean": 5.07, "with_it": 4.85}, "d_band_centre_of_the_bonded_atoms_when_clean_eV": -3.52, "largest_move_of_a_slab_atom_Å": 0.22, "wavenumbers_cm-1": "177i 54 76 117 150 166 188 234 306 387 420 588 703 819 864 1220 1354 1382 2891 2924 3034", "structure_Å": "C1 0.00 0.00 2.07; H2 -1.07 -0.18 1.87; H3 0.10 1.05 2.39; H4 0.15 -0.69 2.93; Si5 1.92 -0.50 1.50; F6 2.64 0.34 2.67; F7 2.02 -2.01 2.03; Si(s) -0.10 -0.13 -0.15; Pt(s) 2.27 0.06 -0.75"}}, "run_times": ["a search for a fragment's poses with the learned potential PET-MAD (103 atoms): 589 s on 16 vCPUs (Intel Xeon).", "a search for a step's saddles with the learned potential PET-MAD (103 atoms): 1,426 s on 16 vCPUs (AMD EPYC).", "rev-vdW-DF2 search for a saddle and its ends in our DFT code, with the learned potential PET-MAD choosing the steps, 2 runs (103 atoms): 882 to 4,431 s each on 16 vCPUs (AMD EPYC, Intel Xeon).", "rev-vdW-DF2 relaxation of a slab in our DFT code (96 atoms): 43 s on 16 vCPUs (AMD EPYC).", "rev-vdW-DF2 single point on a slab in our DFT code, with a search for lower electronic states, 3 runs (96 to 103 atoms): 25 to 349 s each on 16 vCPUs (AMD EPYC).", "r²SCAN+rVV10 single point on a slab in our DFT code, with a search for lower electronic states, 2 runs (96 to 103 atoms): 137 to 179 s each on 16 vCPUs (AMD EPYC).", "optB88-vdW single point on a slab in our DFT code, with a search for lower electronic states, 2 runs (96 to 103 atoms): 42 to 47 s each on 16 vCPUs (AMD EPYC).", "RPBE single point on a slab in our DFT code, with a search for lower electronic states, 2 runs (96 to 103 atoms): 25 to 41 s each on 16 vCPUs (AMD EPYC).", "searches for saddles and their ends with a learned potential, and not DFT (103 atoms): 9 s on one shared H100.", "rev-vdW-DF2 force constants of an adsorbate by finite differences in our DFT code, 2 runs (103 atoms): 897 to 1,570 s each on 16 vCPUs (Intel Xeon)."]}